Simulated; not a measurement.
{"formula": "Na2HgIn2Cl6", "space_group": "C2/m", "property": "electric field gradients and quadrupole couplings", "method": {"name": "r²SCAN+rVV10", "program": "dft", "known_error": "These runs use's own PAW data, which differ from the ground state's."}, "notes": ["The gradients are for atoms at rest. Vzz is the tensor's principal value of largest size. A coupling is the size of eQVzz/h, for the isotope's tabulated quadrupole moment Q (Stone, IAEA, INDC(NDS)-0833, 2021). A site's number counts its element's sites in the structure's order.", "Spin–orbit coupling is left out, which can move the gradients at and beside Hg and In. In our tests it moved some heavy elements' by next to nothing, and Bi's in Bi₂Se₃ by over half.", "We haven't compared a gradient at Hg with measurement, so the known error doesn't cover it.", "The remaining notes are on the crystal's structure and ground state.", "The gap of a halide in r²SCAN+rVV10 is typically 25 to 35% too narrow, by our tests."], "caution": "Some of these results are doubtful; see the notes after them.", "values": {"sites": {"Na": {"Vzz_1e21_V_per_m2": -0.61, "asymmetry": 0.58, "isotope": "23Na", "quadrupole_coupling_size_MHz": 1.53, "highest_NQR_line_MHz": 0.809}, "Hg": {"Vzz_1e21_V_per_m2": -4.35, "asymmetry": 0.86, "Vzz_axis": "at 80° to its shortest bond (to In)", "isotope": "201Hg", "quadrupole_coupling_size_MHz": 40.7, "highest_NQR_line_MHz": 22.7}, "In": {"Vzz_1e21_V_per_m2": -16.3, "asymmetry": 0.05, "isotope": "115In", "quadrupole_coupling_size_MHz": 304, "highest_NQR_line_MHz": 50.6}, "Cl1": {"Vzz_1e21_V_per_m2": 13.2, "asymmetry": 0.17, "isotope": "35Cl", "quadrupole_coupling_size_MHz": 26.1, "highest_NQR_line_MHz": 13.1}, "Cl2": {"Vzz_1e21_V_per_m2": 13.2, "asymmetry": 0.15, "isotope": "35Cl", "quadrupole_coupling_size_MHz": 26.2, "highest_NQR_line_MHz": 13.1}}}, "structure": {"cell": {"a": 7.146, "b": 10.637, "c": 8.459, "beta": 95.14}, "sites": [["Na", "4g", 0, 0.2841, 0], ["Hg", "2c", 0, 0, 0.5], ["In", "4i", 0.4395, 0, 0.3416], ["Cl", "4i", 0.3192, 0, 0.8472], ["Cl", "8j", 0.2372, 0.3174, 0.7664]], "relaxed_in": "r²SCAN+rVV10", "starting_structure": "a calculated one from the Alexandria database"}, "ground_state": {"method": "r²SCAN+rVV10", "program": "dft", "energy_above_hull_meV_per_atom": 84, "magnetic_order": "none"}, "notes_on_the_results": {"notes": ["Where the asymmetry is near 1, Vzz's sign and axis say little.", "The remaining notes are on the crystal's structure and ground state.", "The crystal's relaxation began in space group P-1 with 11 atoms in the primitive cell, and ended within 0.03 Å of the higher symmetry of space group C2/m."]}, "run_times": {"this_property": ["r²SCAN+rVV10 single point with electric field gradients (11 atoms, 144 k-points): 59 s on 4 vCPUs (Intel Xeon)."]}}